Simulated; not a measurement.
{"formula": "ZnGa2O4", "space_group": "Fd-3m", "property": "core-level binding energy in X-ray photoemission", "of": {"line": "O 1s"}, "method": {"name": "HSE06 without the valence electrons' spin–orbit coupling, with a core electron taken out of one atom in a supercell of 56 atoms, and the valence electrons relaxed (ΔSCF)", "program": "dft", "known_error": "In our tests without moments, this calculation in HSE06 missed 25 measured lines of B to Ti by 0.45 eV on average, mostly on the low side."}, "notes": ["The hole leaves the supercell charged. The DFT code adds 0.64 eV for its periodic images, with the electrons' permittivity of 3.8 that it gives in r²SCAN.", "Counted from the valence band's top, an energy tells as much of that top as of the atom's charge, and a spectrum that is counted from the Fermi level would lie higher.", "The energies are the calculation's own, with no measured line to set their scale. In the supercell, the DFT code's search for a lower state of the electrons was off. Satellites, vibrations and surfaces are left out.", "The remaining notes are on the crystal's structure and ground state.", "The gap in r²SCAN is typically 20 to 30% too narrow, by our tests."], "caution": "The crystal's structure or ground state is in some doubt; see the notes after the results.", "structure": {"origin_choice": 2, "cell": {"a": 8.328}, "sites": [["Zn", "8a", 0.125, 0.125, 0.125], ["Ga", "16d", 0.5, 0.5, 0.5], ["O", "32e", 0.2616, 0.2616, 0.2616]], "relaxed_in": "r²SCAN", "starting_structure": "a calculated one from the Materials Project"}, "values": {"binding_energy_from_the_valence_band_top_eV": 526.82, "counted_from": "the valence band's top"}, "ground_state": {"method": "r²SCAN", "program": "dft", "energy_above_hull_meV_per_atom": 0, "magnetic_order": "none"}, "notes_on_the_results": {"notes": ["The same calculation in plain r²SCAN gives 528.34 eV. Part of that difference is the core's own, and alike in all of the element's crystals.", "The remaining notes are on the crystal's structure and ground state.", "Learned potentials relaxed some other structures of this formula and put them higher, and DFT didn't calculate them, so one may still be lower."]}, "run_times": {"this_property": ["HSE06 single point (14 atoms, 32 k-points): 8 s on 16 vCPUs (AMD EPYC).", "r²SCAN DFPT permittivity and Born charges with their ground state (14 atoms, 4×4×4 k-mesh, 4×4×4 k-mesh for the density and further k-points of its own for the field's response): 11 s on 4 vCPUs (AMD EPYC).", "pydefect, image-charge correction: 2 s on 4 vCPUs (AMD EPYC).", "HSE06 ΔSCF core-level binding energy from a ground state and a spin-polarised core-hole run (56 atoms, 2×2×2 k-mesh): 7.4 min on 16 vCPUs (AMD EPYC).", "r²SCAN single point (14 atoms, 32 k-points): 3 s on 4 vCPUs (AMD EPYC).", "r²SCAN ΔSCF core-level binding energy from a ground state and a spin-polarised core-hole run (56 atoms, 2×2×2 k-mesh): 27 s on 16 vCPUs (AMD EPYC).", "Together these used 2.1 vCPU-hours."]}}